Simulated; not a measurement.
{"formula": "NiCl2", "space_group": "R-3m", "property": "the electronic and static permittivities, Born charges and optical vibrations at Γ", "method": {"name": "the dielectric response, starting from the crystal as relaxed in HSEsol", "program": "our DFT code", "run_in": "HSEsol", "as_run": ["Our DFT code calculated the response to a field and the vibrations at Γ by perturbation theory in HSEsol, for the relaxed crystal, in its magnetic order. The force constants come from a coarser k-mesh than usual, on which soft polar vibrations come out too soft."], "by_quantity": ["birefringence: HSEsol, of the electrons alone, at long wavelengths; in size", "refractive index: HSEsol, of the electrons alone, at long wavelengths"], "in_general": "Perturbation theory gives the electronic permittivity and, except in most magnets, the Born charges. Where it can't take the ground state's functional, another stands in. Harmonic vibrations give the ions' part. Against measurements, r²SCAN's electronic permittivity was typically 5% off (HSE06's 2%), at worst 31% high or 66% low, and the top frequency 3%. Across 120 crystals, r²SCAN's static permittivity was typically 4% off below 20, and 21% above. Our DFT code gives the electrons' response and force constants. A repeat uses VASP. Our own scripts take slopes where runs give only forces or Berry phases, impose symmetry and sum rules, find the modes, and apply Gonze and Lee's formulas."}, "caution": "Some of these results are doubtful; see the notes after them.", "structure": {"cell": {"a": 3.439, "c": 18.574}, "sites": [["Ni", "3a", 0, 0, 0], ["Cl", "6c", 0, 0, 0.263]], "relaxed_in": "HSEsol", "starting_structure": "a measured one from the Crystallography Open Database"}, "values": {"electronic_permittivity": 3.4, "static_permittivity": 4.8, "refractive_index": 1.844, "birefringence": 0.302, "lowest_optical_vibration_at_Γ_in_cm⁻¹": 178, "highest_vibration_at_Γ_without_the_longitudinal_shift_in_cm⁻¹": 292, "highest_vibration_at_Γ_with_the_longitudinal_shift_in_cm⁻¹": 305}, "notes_on_the_results": {"notes": ["Our DFT code calculated the response to a field and the vibrations at Γ by perturbation theory in HSEsol, for the relaxed crystal, in its magnetic order. The force constants come from a coarser k-mesh than usual, on which soft polar vibrations come out too soft.", "Electronic permittivity ε∞, with the ions held: 3.76 in the plane of a and b and 2.68 along c, with a mean of 3.40. Well below the gap and above the vibrations, the mean gives a refractive index of 1.844, and the birefringence is 0.302, with the lower index for a field along c.", "Born charges in e, as means over directions: Ni +1.75 (principal values +0.91, +2.17 and +2.17), Cl −0.87 (principal values −1.08, −1.08 and −0.46).", "Static permittivity, with the ions free and the cell held: 5.81 in the plane of a and b and 2.91 along c, with a mean of 4.85. Of the 1.45 that the ions add to the mean, 1.37 comes from the vibration at 235 cm⁻¹ (kinetic energy 55% Ni and 45% Cl). The polar vibrations' mean frequency, weighted by what each adds and taken over inverse squares, is 237 cm⁻¹.", "Optical vibrations at Γ, without the longitudinal shift, in cm⁻¹: 178 (×2), 235* (×2), 266, 292*. Those marked * are infrared-active. The lowest one's kinetic energy is 100% Cl, and the highest one's 55% Ni and 45% Cl. With the field that a long polar wave brings, the highest frequency in any direction is 305 cm⁻¹."]}, "run_times": {"this_calculation": ["Our DFT code, HSEsol DFPT Γ-point phonons with their ground state (6 atoms, 64 k-points, spin-polarised): 14 min on 32 vCPUs (AMD EPYC).", "Our DFT code, HSEsol single point (6 atoms, 49 k-points, spin-polarised): 56 s on 16 vCPUs (AMD EPYC).", "Our DFT code, HSEsol DFPT permittivity and Born charges with their ground state (6 atoms, 49 k-points, 64-point k-mesh for the field's response in a reduced basis, 4×4×4 k-mesh for the exact exchange in that response, spin-polarised): 34 min on 32 vCPUs (AMD EPYC).", "Together these used 26 vCPU-hours."]}}